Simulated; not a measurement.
{"formula": "CuBr", "space_group": "F-43m", "property": "the gap in a hybrid made for molecules, with unscreened exchange at long range", "method": {"name": "a long-range corrected hybrid, starting from the crystal as relaxed in r²SCAN", "program": "dft", "settings": {"hybrid": "LC-wPBE"}, "run_in": "LC-ωPBE", "as_run": ["The DFT code calculated the crystal as relaxed in r²SCAN, with no atom moved, in LC-ωPBE, which has no exact exchange at short range and 100% at long range, on PBE."], "in_general": "CAM-B3LYP (Yanai et al., 2004) and LC-ωPBE (Vydrov and Scuseria, 2006) lack a crystal's screening. Spin–orbit coupling and zero-point motion are left out. Allowing for those, in our tests CAM-B3LYP's gaps were 1 to 3 eV too wide in semiconductors and main-group oxides, and LC-ωPBE's 4 to 5, reaching 5 and 7 with partly filled d shells. CAM-B3LYP was within about 1 eV in alkali halides and alkaline-earth fluorides. The DFT code gives the levels and the moments. Our own scripts find the band edges, taking levels between the k-mesh's points from a like hybrid of shorter range."}, "notes": ["The DFT code calculated the crystal as relaxed in r²SCAN, with no atom moved, in LC-ωPBE, which has no exact exchange at short range and 100% at long range, on PBE."], "structure": {"cell": {"a": 5.656}, "sites": [["Cu", "4a", 0, 0, 0], ["Br", "4c", 0.25, 0.25, 0.25]], "relaxed_in": "r²SCAN", "starting_structure": "a measured one from the Crystallography Open Database"}, "values": {"band_gap_by_LC-ωPBE_in_eV": 7.07}, "notes_on_the_results": {"notes": ["Band gap (LC-ωPBE): 7.07 eV, direct, at Γ. r²SCAN's own gap is 0.90 eV, and direct."]}, "run_times": {"this_calculation": ["LC-ωPBE single point (2 atoms, 7×7×7 k-mesh): 15 s on 16 vCPUs (Intel Xeon)."]}}